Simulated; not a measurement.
{"formula": "Hg3AsS4Cl", "space_group": "P6_3mc", "property": "the gap and the moments in a hybrid functional", "method": {"name": "a hybrid functional, starting from the crystal as relaxed in r²SCAN", "program": "dft", "settings": {"hybrid": "B3LYP"}, "run_in": "B3LYP", "as_run": ["The DFT code calculated the crystal as relaxed in r²SCAN, with no atom moved, in B3LYP, which has 20% exact exchange at every range, with parameters fitted to molecules."], "in_general": "Bands and any moments are made self-consistent in the hybrid from the ground state's magnetic order, with atoms held and without spin–orbit coupling. The less a crystal screens, the more exact exchange it needs. In our tests against 125 nonmagnetic solids' measured gaps, HSE06 was mostly nearer where PBE0 gave under 5 eV, which averaged 0.5 too wide. PBE0 was nearer above. Beyond 6.5 eV both fell short. The DFT code gives the levels and the moments, and our own scripts find the band edges among them."}, "notes": ["The DFT code calculated the crystal as relaxed in r²SCAN, with no atom moved, in B3LYP, which has 20% exact exchange at every range, with parameters fitted to molecules."], "structure": {"cell": {"a": 7.511, "c": 9.263}, "sites": [["Hg", "6c", 0.4967, 0.5033, 0], ["As", "2a", 0, 0, 0.0166], ["S", "2b", "1/3", "2/3", 0.1349], ["S", "6c", 0.1487, 0.8513, 0.3853], ["Cl", "2b", "1/3", "2/3", 0.7115]], "relaxed_in": "r²SCAN", "starting_structure": "a measured one from the Crystallography Open Database"}, "values": {"band_gap_by_B3LYP_in_eV": 2.68}, "notes_on_the_results": {"notes": ["Band gap (B3LYP): 2.68 eV, indirect, from K to a point near k = (0, 0, 0.2). The least direct gap is 3.08 eV, at a point near k = (0.03, 0.03, 0). r²SCAN's own gap is 1.75 eV, and its least direct gap is 2.13 eV. Here k is in the reciprocal axes of the conventional cell."]}, "run_times": {"this_calculation": ["B3LYP single point with band energies (18 atoms, 3×3×3 k-mesh, bands at 5 k-points): 89 s on 16 vCPUs (AMD EPYC)."]}}